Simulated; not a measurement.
{"material": "amorphous Y₀.₉Si₀.₁O₁.₅₅ on 4H-SiC", "family": "amorphous insulators on GaN and silicon carbide", "design": {"channel": "4H-SiC", "host": "Y", "guest": "Si", "share": 0.1, "nitrogen": 0}, "what": "one periodic stack of amorphous Y₀.₉Si₀.₁O₁.₅₅ and 4H-SiC(0001), with two interfaces", "formula": "Y34C120H24O71Si124", "method": "Quenched from the melt with the learned potential PET-MAD, and partly relaxed in r²SCAN with the channel's inner planes held. The barriers use this stack's line-up, HSE06 edges for the channel, and dielectric-dependent PBE0 edges for the vibrating glass. The channel is two mirrored halves, whose backs are capped with hydrogen and face each other across a gap.", "check_against_measurements": {"summary": "Barriers for holes were compared with 18 photoemission values from three groups, mostly of simple oxides on GaN. A change of insulator within one group's values was 0.63 eV off, against 1.03 eV for predicting no change, but among the metal oxides alone it was hardly better than predicting no change. Barriers for electrons failed the same check (1.6 eV off, no better than no change), and oxynitrides, the interface's own dipole and the other properties are unchecked.", "properties": {"barrier for holes": {"bar": "missed, with an error in a change of 0.63 eV, where 0.5 was allowed and predicting no change gives 1.03", "least_change_taken_as_resolved": "0.65 eV"}}, "failed": {"barrier for electrons": "an error in a change of 1.63 eV, against a bar of 0.50 and 1.60 for predicting no change"}}, "known_limit": "Against 12 measured cases on GaN and SiC, ten of this method's conduction edges were within about 0.8 eV, as often high as low. MgO's was about 3 eV too low, and that of an oxide of Al and Ti 1.5 eV too high. So a change in the barrier for electrons between insulators was no better than predicting none.", "caveats": ["By our own rule, a cell is partly crystallised if its cations' strongest Bragg peak is over half a perfect crystal's. Glassy ones have 0.15 to 0.4 of it, and some lie between.", "The hybrid's gaps of these glasses can miss those of real films by about 2 eV either way. Silica's is 9.9 eV against a measured 8.9 (Afanas'ev and Stesmans, 2000), and MgO's barriers on GaN are 2.3 eV for holes and 0.1 for electrons, against a measured 1.2 and 2.8 (Supardan and colleagues, 2019)."], "quench_ps": 13.8, "partly_crystallised": false, "strongest_bragg_peak_of_the_cations": 0.444, "barriers_ev": {"electrons": 0.391, "holes": 2.496}, "r2scan_gap_at_one_k_point_ev": 1.62, "largest_force_left_ev_angstrom": 0.029, "structure_from_learned_potential": {"lattice_angstrom": [[9.228, 5.328, 0.0], [-9.228, 5.328, 0.0], [0.0, 0.0, 45.489]], "sites_fractional": [["Si", 0.004, 0.507, 0.6027], ["Si", 0.1707, 0.8359, 0.6032], ["Si", 0.0014, 0.0006, 0.6042], ["Si", 0.1675, 0.3355, 0.5938], ["Si", 0.3298, 0.6652, 0.6021], ["Si", 0.3411, 0.1692, 0.6043], ["Si", 0.4999, 0.5002, 0.6034], ["Si", 0.6688, 0.8376, 0.6038], ["Si", 0.5012, 0.9978, 0.6039], ["Si", 0.6714, 0.3415, 0.603], ["Si", 0.8369, 0.6728, 0.6031], ["Si", 0.8367, 0.1722, 0.6029], ["C", 0.1682, 0.6696, 0.588], ["C", 0.3374, 0.0028, 0.5893], ["C", 0.17, 0.1675, 0.5902], ["C", 0.3351, 0.5012, 0.5879], ["C", 0.5004, 0.8326, 0.5891], ["C", 0.502, 0.3358, 0.5889], ["C", 0.6669, 0.669, 0.5897], ["C", 0.8365, 0.0036, 0.5895], ["C", 0.6678, 0.1695, 0.5899], ["C", 0.8367, 0.5054, 0.5888], ["C", 0.0034, 0.8378, 0.589], ["C", 0.0015, 0.3376, 0.5879], ["Si", 0.1668, 0.6678, 0.5471], ["Si", 0.3346, 0.0006, 0.5477], ["Si", 0.1672, 0.1656, 0.5468], ["Si", 0.3346, 0.501, 0.5461], ["Si", 0.5001, 0.8337, 0.5475], ["Si", 0.5007, 0.3335, 0.5475], ["Si", 0.6669, 0.6671, 0.5478], ["Si", 0.8333, 0.9998, 0.5477], ["Si", 0.6661, 0.1667, 0.5478], ["Si", 0.8338, 0.5013, 0.5474], ["Si", 0.0001, 0.8338, 0.5476], ["Si", 0.9994, 0.3341, 0.5461], ["C", 0.1667, 0.5, 0.5334], ["C", 0.3333, 0.8333, 0.5334], ["C", 0.1667, 1.0, 0.5334], ["C", 0.3333, 0.3333, 0.5334], ["C", 0.5, 0.6667, 0.5334], ["C", 0.5, 0.1667, 0.5334], ["C", 0.6667, 0.5, 0.5334], ["C", 0.8333, 0.8333, 0.5334], ["C", 0.6667, 1.0, 0.5334], ["C", 0.8333, 0.3333, 0.5334], ["C", 0.0, 0.6667, 0.5334], ["C", 0.0, 0.1667, 0.5334], ["Si", 0.1667, 0.5, 0.4917], ["Si", 0.3333, 0.8333, 0.4917], ["Si", 0.1667, 1.0, 0.4917], ["Si", 0.3333, 0.3333, 0.4917], ["Si", 0.5, 0.6667, 0.4917], ["Si", 0.5, 0.1667, 0.4917], ["Si", 0.6667, 0.5, 0.4917], ["Si", 0.8333, 0.8333, 0.4917], ["Si", 0.6667, 1.0, 0.4917], ["Si", 0.8333, 0.3333, 0.4917], ["Si", 0.0, 0.6667, 0.4917], ["Si", 0.0, 0.1667, 0.4917], ["C", 0.1667, 0.6667, 0.4779], ["C", 0.3333, 0.0, 0.4779], ["C", 0.1667, 0.1667, 0.4779], ["C", 0.3333, 0.5, 0.4779], ["C", 0.5, 0.8333, 0.4779], ["C", 0.5, 0.3333, 0.4779], ["C", 0.6667, 0.6667, 0.4779], ["C", 0.8333, 0.0, 0.4779], ["C", 0.6667, 0.1667, 0.4779], ["C", 0.8333, 0.5, 0.4779], ["C", 0.0, 0.8333, 0.4779], ["C", 0.0, 0.3333, 0.4779], ["Si", 0.1667, 0.6667, 0.4364], ["Si", 0.3333, 0.0, 0.4364], ["Si", 0.1667, 0.1667, 0.4364], ["Si", 0.3333, 0.5, 0.4364], ["Si", 0.5, 0.8333, 0.4364], ["Si", 0.5, 0.3333, 0.4364], ["Si", 0.6667, 0.6667, 0.4364], ["Si", 0.8333, 0.0, 0.4364], ["Si", 0.6667, 0.1667, 0.4364], ["Si", 0.8333, 0.5, 0.4364], ["Si", 0.0, 0.8333, 0.4364], ["Si", 0.0, 0.3333, 0.4364], ["C", 1.0, 0.5, 0.4227], ["C", 0.1667, 0.8333, 0.4227], ["C", 0.0, 0.0, 0.4227], ["C", 0.1667, 0.3333, 0.4227], ["C", 0.3333, 0.6667, 0.4227], ["C", 0.3333, 0.1667, 0.4227], ["C", 0.5, 0.5, 0.4227], ["C", 0.6667, 0.8333, 0.4227], ["C", 0.5, 1.0, 0.4227], ["C", 0.6667, 0.3333, 0.4227], ["C", 0.8333, 0.6667, 0.4227], ["C", 0.8333, 0.1667, 0.4227], ["Si", 1.0, 0.5, 0.381], ["Si", 0.1667, 0.8333, 0.381], ["Si", 0.0, 0.0, 0.381], ["Si", 0.1667, 0.3333, 0.381], ["Si", 0.3333, 0.6667, 0.381], ["Si", 0.3333, 0.1667, 0.381], ["Si", 0.5, 0.5, 0.381], ["Si", 0.6667, 0.8333, 0.381], ["Si", 0.5, 1.0, 0.381], ["Si", 0.6667, 0.3333, 0.381], ["Si", 0.8333, 0.6667, 0.381], ["Si", 0.8333, 0.1667, 0.381], ["C", 0.1667, 0.6667, 0.3672], ["C", 0.3333, 0.0, 0.3672], ["C", 0.1667, 0.1667, 0.3672], ["C", 0.3333, 0.5, 0.3672], ["C", 0.5, 0.8333, 0.3672], ["C", 0.5, 0.3333, 0.3672], ["C", 0.6667, 0.6667, 0.3672], ["C", 0.8333, 0.0, 0.3672], ["C", 0.6667, 0.1667, 0.3672], ["C", 0.8333, 0.5, 0.3672], ["C", 0.0, 0.8333, 0.3672], ["C", 0.0, 0.3333, 0.3672], ["H", 0.1667, 0.6667, 0.3436], ["H", 0.3333, 0.0, 0.3436], ["H", 0.1667, 0.1667, 0.3436], ["H", 0.3333, 0.5, 0.3436], ["H", 0.5, 0.8333, 0.3436], ["H", 0.5, 0.3333, 0.3436], ["H", 0.6667, 0.6667, 0.3436], ["H", 0.8333, 0.0, 0.3436], ["H", 0.6667, 0.1667, 0.3436], ["H", 0.8333, 0.5, 0.3436], ["H", 0.0, 0.8333, 0.3436], ["H", 0.0, 0.3333, 0.3436], ["Si", 0.9969, 0.4978, 0.9984], ["Si", 0.1663, 0.8365, 0.0006], ["Si", 0.999, 0.0002, 0.9977], ["Si", 0.1696, 0.3373, 0.997], ["Si", 0.3337, 0.6721, 0.9984], ["Si", 0.3333, 0.1689, 0.0022], ["Si", 0.5003, 0.5025, 0.0006], ["Si", 0.6645, 0.8395, 0.9996], ["Si", 0.5049, 0.0102, 0.9998], ["Si", 0.6691, 0.3376, 0.003], ["Si", 0.8347, 0.6703, 0.9977], ["Si", 0.8362, 0.1683, 0.9994], ["C", 0.1652, 0.6671, 0.0127], ["C", 0.3347, 0.0032, 0.0141], ["C", 0.1654, 0.1683, 0.0125], ["C", 0.3348, 0.5044, 0.0127], ["C", 0.4983, 0.8386, 0.0134], ["C", 0.5002, 0.3363, 0.015], ["C", 0.667, 0.6699, 0.0124], ["C", 0.8347, 0.0014, 0.0133], ["C", 0.6708, 0.1718, 0.0146], ["C", 0.8345, 0.5046, 0.0136], ["C", 0.9989, 0.8354, 0.0134], ["C", 0.0031, 0.3353, 0.0128], ["Si", 0.1663, 0.6662, 0.0547], ["Si", 0.3335, 0.0002, 0.0556], ["Si", 0.1655, 0.1667, 0.0548], ["Si", 0.3333, 0.5009, 0.0548], ["Si", 0.4995, 0.8341, 0.055], ["Si", 0.4999, 0.334, 0.0562], ["Si", 0.667, 0.6674, 0.0548], ["Si", 0.834, 0.0002, 0.0549], ["Si", 0.6677, 0.1673, 0.0557], ["Si", 0.8343, 0.5014, 0.0553], ["Si", 0.9993, 0.8336, 0.0549], ["Si", 0.001, 0.3338, 0.0546], ["C", 0.1667, 0.5, 0.0691], ["C", 0.3333, 0.8333, 0.0691], ["C", 0.1667, 1.0, 0.0691], ["C", 0.3333, 0.3333, 0.0691], ["C", 0.5, 0.6667, 0.0691], ["C", 0.5, 0.1667, 0.0691], ["C", 0.6667, 0.5, 0.0691], ["C", 0.8333, 0.8333, 0.0691], ["C", 0.6667, 1.0, 0.0691], ["C", 0.8333, 0.3333, 0.0691], ["C", 0.0, 0.6667, 0.0691], ["C", 0.0, 0.1667, 0.0691], ["Si", 0.1667, 0.5, 0.1107], ["Si", 0.3333, 0.8333, 0.1107], ["Si", 0.1667, 1.0, 0.1107], ["Si", 0.3333, 0.3333, 0.1107], ["Si", 0.5, 0.6667, 0.1107], ["Si", 0.5, 0.1667, 0.1107], ["Si", 0.6667, 0.5, 0.1107], ["Si", 0.8333, 0.8333, 0.1107], ["Si", 0.6667, 1.0, 0.1107], ["Si", 0.8333, 0.3333, 0.1107], ["Si", 0.0, 0.6667, 0.1107], ["Si", 0.0, 0.1667, 0.1107], ["C", 0.1667, 0.6667, 0.1246], ["C", 0.3333, 0.0, 0.1246], ["C", 0.1667, 0.1667, 0.1246], ["C", 0.3333, 0.5, 0.1246], ["C", 0.5, 0.8333, 0.1246], ["C", 0.5, 0.3333, 0.1246], ["C", 0.6667, 0.6667, 0.1246], ["C", 0.8333, 0.0, 0.1246], ["C", 0.6667, 0.1667, 0.1246], ["C", 0.8333, 0.5, 0.1246], ["C", 0.0, 0.8333, 0.1246], ["C", 0.0, 0.3333, 0.1246], ["Si", 0.1667, 0.6667, 0.1661], ["Si", 0.3333, 0.0, 0.1661], ["Si", 0.1667, 0.1667, 0.1661], ["Si", 0.3333, 0.5, 0.1661], ["Si", 0.5, 0.8333, 0.1661], ["Si", 0.5, 0.3333, 0.1661], ["Si", 0.6667, 0.6667, 0.1661], ["Si", 0.8333, 0.0, 0.1661], ["Si", 0.6667, 0.1667, 0.1661], ["Si", 0.8333, 0.5, 0.1661], ["Si", 0.0, 0.8333, 0.1661], ["Si", 0.0, 0.3333, 0.1661], ["C", 1.0, 0.5, 0.1798], ["C", 0.1667, 0.8333, 0.1798], ["C", 0.0, 0.0, 0.1798], ["C", 0.1667, 0.3333, 0.1798], ["C", 0.3333, 0.6667, 0.1798], ["C", 0.3333, 0.1667, 0.1798], ["C", 0.5, 0.5, 0.1798], ["C", 0.6667, 0.8333, 0.1798], ["C", 0.5, 1.0, 0.1798], ["C", 0.6667, 0.3333, 0.1798], ["C", 0.8333, 0.6667, 0.1798], ["C", 0.8333, 0.1667, 0.1798], ["Si", 1.0, 0.5, 0.2214], ["Si", 0.1667, 0.8333, 0.2214], ["Si", 0.0, 0.0, 0.2214], ["Si", 0.1667, 0.3333, 0.2214], ["Si", 0.3333, 0.6667, 0.2214], ["Si", 0.3333, 0.1667, 0.2214], ["Si", 0.5, 0.5, 0.2214], ["Si", 0.6667, 0.8333, 0.2214], ["Si", 0.5, 1.0, 0.2214], ["Si", 0.6667, 0.3333, 0.2214], ["Si", 0.8333, 0.6667, 0.2214], ["Si", 0.8333, 0.1667, 0.2214], ["C", 0.1667, 0.6667, 0.2353], ["C", 0.3333, 0.0, 0.2353], ["C", 0.1667, 0.1667, 0.2353], ["C", 0.3333, 0.5, 0.2353], ["C", 0.5, 0.8333, 0.2353], ["C", 0.5, 0.3333, 0.2353], ["C", 0.6667, 0.6667, 0.2353], ["C", 0.8333, 0.0, 0.2353], ["C", 0.6667, 0.1667, 0.2353], ["C", 0.8333, 0.5, 0.2353], ["C", 0.0, 0.8333, 0.2353], ["C", 0.0, 0.3333, 0.2353], ["H", 0.1667, 0.6667, 0.2588], ["H", 0.3333, 0.0, 0.2588], ["H", 0.1667, 0.1667, 0.2588], ["H", 0.3333, 0.5, 0.2588], ["H", 0.5, 0.8333, 0.2588], ["H", 0.5, 0.3333, 0.2588], ["H", 0.6667, 0.6667, 0.2588], ["H", 0.8333, 0.0, 0.2588], ["H", 0.6667, 0.1667, 0.2588], ["H", 0.8333, 0.5, 0.2588], ["H", 0.0, 0.8333, 0.2588], ["H", 0.0, 0.3333, 0.2588], ["Y", 0.8091, 0.0094, 0.7937], ["Y", 0.6614, 0.5467, 0.6702], ["O", 0.0973, 0.7915, 0.8455], ["Y", 0.7783, 0.1179, 0.8639], ["O", 0.6218, 0.06, 0.9017], ["Y", 0.0445, 0.0609, 0.7328], ["O", 0.6502, 0.3389, 0.9659], ["O", 0.1684, 0.8462, 0.9649], ["O", 0.3631, 0.9215, 0.7917], ["Y", 0.2649, 0.2478, 0.6785], ["O", 0.9446, 0.4109, 0.75], ["O", 0.0362, 0.4698, 0.8552], ["Y", 0.0508, 0.6699, 0.9329], ["O", 0.282, 0.8685, 0.9114], ["O", 0.5023, 0.9873, 0.6402], ["O", 0.8391, 0.6834, 0.639], ["O", 0.2678, 0.308, 0.7246], ["O", 0.3541, 0.3926, 0.7777], ["O", 0.1928, 0.5045, 0.8011], ["O", 0.3842, 0.8539, 0.7073], ["O", 0.5075, 0.3035, 0.9178], ["Y", 0.0262, 0.8236, 0.6709], ["O", 0.6732, 0.3567, 0.639], ["O", 0.3373, 0.6779, 0.9621], ["Y", 0.7104, 0.7802, 0.7319], ["O", 0.8307, 0.1655, 0.9641], ["O", 0.9776, 0.49, 0.9629], ["O", 0.0079, 0.5027, 0.6377], ["O", 0.1592, 0.5426, 0.9065], ["O", 0.378, 0.7326, 0.8495], ["Y", 0.7437, 0.662, 0.7961], ["Y", 0.7447, 0.2392, 0.9328], ["Y", 0.3163, 0.8938, 0.8644], ["O", 0.9203, 0.2724, 0.899], ["Y", 0.3966, 0.2648, 0.875], ["O", 0.3545, 0.1862, 0.965], ["Y", 0.6041, 0.7508, 0.864], ["O", 0.3495, 0.1724, 0.6402], ["O", 0.1784, 0.5624, 0.7071], ["Si", 0.4421, 0.4313, 0.8082], ["O", 0.0288, 0.2057, 0.7684], ["Si", 0.2707, 0.7094, 0.726], ["O", 0.6494, 0.9376, 0.8312], ["Si", 0.5031, 0.3288, 0.952], ["O", 0.3199, 0.6432, 0.6371], ["O", 0.3254, 0.3213, 0.8321], ["Y", 0.9868, 0.9119, 0.8649], ["O", 0.895, 0.892, 0.6987], ["Y", 0.184, 0.4268, 0.7503], ["O", 0.5775, 0.4058, 0.8025], ["Y", 0.108, 0.8406, 0.7956], ["O", 0.5758, 0.6767, 0.6936], ["Y", 0.4298, 0.7541, 0.7979], ["O", 0.5484, 0.7218, 0.911], ["O", 0.8551, 0.1926, 0.6379], ["O", 0.5387, 0.1886, 0.7499], ["O", 0.6569, 0.8467, 0.964], ["Y", 0.8558, 0.0407, 0.6693], ["Y", 0.3308, 0.511, 0.9299], ["Y", 0.8771, 0.5569, 0.8499], ["Y", 0.7568, 0.1955, 0.7393], ["O", 0.4961, 0.5914, 0.8213], ["O", 0.8974, 0.592, 0.6938], ["Si", 0.0056, 0.4405, 0.8907], ["Y", 0.3283, 0.9988, 0.7396], ["O", 0.4873, 0.4942, 0.6389], ["O", 0.8965, 0.5035, 0.8983], ["O", 0.6867, 0.5615, 0.7472], ["O", 0.7716, 0.6871, 0.8472], ["O", 0.922, 0.8125, 0.7601], ["Y", 0.7996, 0.8288, 0.9326], ["O", 0.9208, 0.5975, 0.7991], ["O", 0.7956, 0.0146, 0.7385], ["O", 0.3552, 0.4441, 0.8851], ["O", 0.7586, 0.3185, 0.8368], ["O", 0.1966, 0.0813, 0.8851], ["O", 0.519, 0.0357, 0.9643], ["O", 0.1722, 0.8351, 0.6384], ["Y", 0.9166, 0.6035, 0.7413], ["O", 0.162, 0.7576, 0.7431], ["Y", 0.9686, 0.4071, 0.6784], ["O", 0.2034, 0.058, 0.7688], ["Y", 0.5602, 0.1762, 0.8071], ["O", 0.7452, 0.2131, 0.6915], ["O", 0.0002, 0.994, 0.9613], ["Y", 0.9463, 0.3719, 0.804], ["O", 0.8371, 0.6755, 0.9617], ["O", 0.9868, 0.8238, 0.9105], ["O", 0.9647, 0.1931, 0.8283], ["O", 0.5053, 0.3333, 0.6927], ["Y", 0.4829, 0.875, 0.9321], ["Y", 0.2535, 0.4991, 0.8494], ["O", 0.0428, 0.2295, 0.6882], ["Y", 0.4855, 0.3619, 0.7411], ["O", 0.19, 0.3481, 0.9617], ["Y", 0.1854, 0.0085, 0.9316], ["O", 0.008, 0.005, 0.6406], ["O", 0.9893, 0.95, 0.8147], ["O", 0.4975, 0.4744, 0.9628], ["O", 0.4365, 0.1144, 0.8475], ["O", 0.6449, 0.7883, 0.7792], ["O", 0.6722, 0.8528, 0.64], ["Y", 0.5497, 0.1783, 0.6672], ["O", 0.7435, 0.17, 0.7872], ["Y", 0.4706, 0.7739, 0.6673], ["Y", 0.1439, 0.1766, 0.8033], ["O", 0.8093, 0.9332, 0.8833], ["O", 0.3555, 0.6713, 0.751], ["O", 0.2064, 0.0342, 0.702]]}, "structure_after_r2scan": {"lattice_angstrom": [[9.228, 5.328, 0.0], [-9.228, 5.328, 0.0], [0.0, 0.0, 45.489]], "sites_fractional": [["Si", 0.0021, 0.504, 0.6032], ["Si", 0.1684, 0.8328, 0.6035], ["Si", 0.001, 0.9978, 0.6046], ["Si", 0.167, 0.3337, 0.5943], ["Si", 0.3273, 0.6613, 0.6018], ["Si", 0.3393, 0.166, 0.604], ["Si", 0.4986, 0.4976, 0.6028], ["Si", 0.6657, 0.8328, 0.6035], ["Si", 0.4986, 0.9931, 0.6038], ["Si", 0.6692, 0.3368, 0.6033], ["Si", 0.8337, 0.6683, 0.6033], ["Si", 0.8363, 0.1691, 0.6035], ["C", 0.166, 0.667, 0.5881], ["C", 0.3353, 0.9995, 0.5893], ["C", 0.1686, 0.1654, 0.5903], ["C", 0.3341, 0.4988, 0.5875], ["C", 0.4984, 0.8292, 0.5889], ["C", 0.5012, 0.3329, 0.5889], ["C", 0.6659, 0.6665, 0.5893], ["C", 0.8351, 0.0005, 0.59], ["C", 0.6669, 0.1661, 0.5903], ["C", 0.8345, 0.5016, 0.5892], ["C", 0.0011, 0.8343, 0.5894], ["C", 0.0003, 0.3349, 0.5883], ["Si", 0.1662, 0.6673, 0.5472], ["Si", 0.3343, 0.9999, 0.5478], ["Si", 0.167, 0.1656, 0.5468], ["Si", 0.3341, 0.5004, 0.546], ["Si", 0.4995, 0.8329, 0.5475], ["Si", 0.5007, 0.333, 0.5475], ["Si", 0.6668, 0.6666, 0.5477], ["Si", 0.8332, 0.9993, 0.5479], ["Si", 0.6661, 0.1661, 0.548], ["Si", 0.8335, 0.5008, 0.5476], ["Si", 0.9996, 0.8331, 0.5478], ["Si", 0.9994, 0.3339, 0.5463], ["C", 0.1667, 0.5, 0.5334], ["C", 0.3333, 0.8333, 0.5334], ["C", 0.1667, 1.0, 0.5334], ["C", 0.3333, 0.3333, 0.5334], ["C", 0.5, 0.6667, 0.5334], ["C", 0.5, 0.1667, 0.5334], ["C", 0.6667, 0.5, 0.5334], ["C", 0.8333, 0.8333, 0.5334], ["C", 0.6667, 1.0, 0.5334], ["C", 0.8333, 0.3333, 0.5334], ["C", 0.0, 0.6667, 0.5334], ["C", 0.0, 0.1667, 0.5334], ["Si", 0.1667, 0.5, 0.4917], ["Si", 0.3333, 0.8333, 0.4917], ["Si", 0.1667, 1.0, 0.4917], ["Si", 0.3333, 0.3333, 0.4917], ["Si", 0.5, 0.6667, 0.4917], ["Si", 0.5, 0.1667, 0.4917], ["Si", 0.6667, 0.5, 0.4917], ["Si", 0.8333, 0.8333, 0.4917], ["Si", 0.6667, 1.0, 0.4917], ["Si", 0.8333, 0.3333, 0.4917], ["Si", 0.0, 0.6667, 0.4917], ["Si", 0.0, 0.1667, 0.4917], ["C", 0.1667, 0.6667, 0.4779], ["C", 0.3333, 0.0, 0.4779], ["C", 0.1667, 0.1667, 0.4779], ["C", 0.3333, 0.5, 0.4779], ["C", 0.5, 0.8333, 0.4779], ["C", 0.5, 0.3333, 0.4779], ["C", 0.6667, 0.6667, 0.4779], ["C", 0.8333, 0.0, 0.4779], ["C", 0.6667, 0.1667, 0.4779], ["C", 0.8333, 0.5, 0.4779], ["C", 0.0, 0.8333, 0.4779], ["C", 0.0, 0.3333, 0.4779], ["Si", 0.1667, 0.6667, 0.4364], ["Si", 0.3333, 0.0, 0.4364], ["Si", 0.1667, 0.1667, 0.4364], ["Si", 0.3333, 0.5, 0.4364], ["Si", 0.5, 0.8333, 0.4364], ["Si", 0.5, 0.3333, 0.4364], ["Si", 0.6667, 0.6667, 0.4364], ["Si", 0.8333, 0.0, 0.4364], ["Si", 0.6667, 0.1667, 0.4364], ["Si", 0.8333, 0.5, 0.4364], ["Si", 0.0, 0.8333, 0.4364], ["Si", 0.0, 0.3333, 0.4364], ["C", 1.0, 0.5, 0.4227], ["C", 0.1667, 0.8333, 0.4227], ["C", 0.0, 0.0, 0.4227], ["C", 0.1667, 0.3333, 0.4227], ["C", 0.3333, 0.6667, 0.4227], ["C", 0.3333, 0.1667, 0.4227], ["C", 0.5, 0.5, 0.4227], ["C", 0.6667, 0.8333, 0.4227], ["C", 0.5, 1.0, 0.4227], ["C", 0.6667, 0.3333, 0.4227], ["C", 0.8333, 0.6667, 0.4227], ["C", 0.8333, 0.1667, 0.4227], ["Si", 1.0, 0.5, 0.381], ["Si", 0.1667, 0.8333, 0.381], ["Si", 0.0, 0.0, 0.381], ["Si", 0.1667, 0.3333, 0.381], ["Si", 0.3333, 0.6667, 0.381], ["Si", 0.3333, 0.1667, 0.381], ["Si", 0.5, 0.5, 0.381], ["Si", 0.6667, 0.8333, 0.381], ["Si", 0.5, 1.0, 0.381], ["Si", 0.6667, 0.3333, 0.381], ["Si", 0.8333, 0.6667, 0.381], ["Si", 0.8333, 0.1667, 0.381], ["C", 0.1667, 0.6667, 0.3672], ["C", 0.3333, 0.0, 0.3672], ["C", 0.1667, 0.1667, 0.3672], ["C", 0.3333, 0.5, 0.3672], ["C", 0.5, 0.8333, 0.3672], ["C", 0.5, 0.3333, 0.3672], ["C", 0.6667, 0.6667, 0.3672], ["C", 0.8333, 0.0, 0.3672], ["C", 0.6667, 0.1667, 0.3672], ["C", 0.8333, 0.5, 0.3672], ["C", 0.0, 0.8333, 0.3672], ["C", 0.0, 0.3333, 0.3672], ["H", 0.1667, 0.6667, 0.3436], ["H", 0.3333, 0.0, 0.3436], ["H", 0.1667, 0.1667, 0.3436], ["H", 0.3333, 0.5, 0.3436], ["H", 0.5, 0.8333, 0.3436], ["H", 0.5, 0.3333, 0.3436], ["H", 0.6667, 0.6667, 0.3436], ["H", 0.8333, 0.0, 0.3436], ["H", 0.6667, 0.1667, 0.3436], ["H", 0.8333, 0.5, 0.3436], ["H", 0.0, 0.8333, 0.3436], ["H", 0.0, 0.3333, 0.3436], ["Si", 0.9958, 0.4948, 0.999], ["Si", 0.1641, 0.8318, 0.0005], ["Si", 0.9964, 0.9961, 0.998], ["Si", 0.1672, 0.3328, 0.9973], ["Si", 0.331, 0.6664, 0.9987], ["Si", 0.3308, 0.1648, 0.0024], ["Si", 0.4987, 0.4982, 0.0006], ["Si", 0.6626, 0.8357, 0.9997], ["Si", 0.5028, 0.006, 0.9997], ["Si", 0.6671, 0.3338, 0.003], ["Si", 0.8327, 0.6659, 0.9982], ["Si", 0.8345, 0.1657, 0.9995], ["C", 0.1641, 0.6641, 0.013], ["C", 0.3327, 0.9995, 0.0139], ["C", 0.1634, 0.1645, 0.0126], ["C", 0.3334, 0.5003, 0.0127], ["C", 0.4964, 0.8346, 0.0133], ["C", 0.4984, 0.3327, 0.0149], ["C", 0.6651, 0.6665, 0.0124], ["C", 0.8327, 0.9985, 0.0133], ["C", 0.6687, 0.1684, 0.0145], ["C", 0.8325, 0.5007, 0.0138], ["C", 0.9976, 0.8319, 0.0135], ["C", 0.0016, 0.3322, 0.013], ["Si", 0.1661, 0.6658, 0.0548], ["Si", 0.3331, 0.9994, 0.0554], ["Si", 0.165, 0.1658, 0.0548], ["Si", 0.3332, 0.5003, 0.0548], ["Si", 0.499, 0.8335, 0.0549], ["Si", 0.4996, 0.3334, 0.0562], ["Si", 0.6665, 0.6667, 0.0547], ["Si", 0.8337, 0.9997, 0.0548], ["Si", 0.6674, 0.1667, 0.0556], ["Si", 0.8338, 0.5006, 0.0553], ["Si", 0.999, 0.8329, 0.0549], ["Si", 0.0007, 0.3331, 0.0546], ["C", 0.1667, 0.5, 0.0691], ["C", 0.3333, 0.8333, 0.0691], ["C", 0.1667, 1.0, 0.0691], ["C", 0.3333, 0.3333, 0.0691], ["C", 0.5, 0.6667, 0.0691], ["C", 0.5, 0.1667, 0.0691], ["C", 0.6667, 0.5, 0.0691], ["C", 0.8333, 0.8333, 0.0691], ["C", 0.6667, 1.0, 0.0691], ["C", 0.8333, 0.3333, 0.0691], ["C", 0.0, 0.6667, 0.0691], ["C", 0.0, 0.1667, 0.0691], ["Si", 0.1667, 0.5, 0.1107], ["Si", 0.3333, 0.8333, 0.1107], ["Si", 0.1667, 1.0, 0.1107], ["Si", 0.3333, 0.3333, 0.1107], ["Si", 0.5, 0.6667, 0.1107], ["Si", 0.5, 0.1667, 0.1107], ["Si", 0.6667, 0.5, 0.1107], ["Si", 0.8333, 0.8333, 0.1107], ["Si", 0.6667, 1.0, 0.1107], ["Si", 0.8333, 0.3333, 0.1107], ["Si", 0.0, 0.6667, 0.1107], ["Si", 0.0, 0.1667, 0.1107], ["C", 0.1667, 0.6667, 0.1246], ["C", 0.3333, 0.0, 0.1246], ["C", 0.1667, 0.1667, 0.1246], ["C", 0.3333, 0.5, 0.1246], ["C", 0.5, 0.8333, 0.1246], ["C", 0.5, 0.3333, 0.1246], ["C", 0.6667, 0.6667, 0.1246], ["C", 0.8333, 0.0, 0.1246], ["C", 0.6667, 0.1667, 0.1246], ["C", 0.8333, 0.5, 0.1246], ["C", 0.0, 0.8333, 0.1246], ["C", 0.0, 0.3333, 0.1246], ["Si", 0.1667, 0.6667, 0.1661], ["Si", 0.3333, 0.0, 0.1661], ["Si", 0.1667, 0.1667, 0.1661], ["Si", 0.3333, 0.5, 0.1661], ["Si", 0.5, 0.8333, 0.1661], ["Si", 0.5, 0.3333, 0.1661], ["Si", 0.6667, 0.6667, 0.1661], ["Si", 0.8333, 0.0, 0.1661], ["Si", 0.6667, 0.1667, 0.1661], ["Si", 0.8333, 0.5, 0.1661], ["Si", 0.0, 0.8333, 0.1661], ["Si", 0.0, 0.3333, 0.1661], ["C", 1.0, 0.5, 0.1798], ["C", 0.1667, 0.8333, 0.1798], ["C", 0.0, 0.0, 0.1798], ["C", 0.1667, 0.3333, 0.1798], ["C", 0.3333, 0.6667, 0.1798], ["C", 0.3333, 0.1667, 0.1798], ["C", 0.5, 0.5, 0.1798], ["C", 0.6667, 0.8333, 0.1798], ["C", 0.5, 1.0, 0.1798], ["C", 0.6667, 0.3333, 0.1798], ["C", 0.8333, 0.6667, 0.1798], ["C", 0.8333, 0.1667, 0.1798], ["Si", 1.0, 0.5, 0.2214], ["Si", 0.1667, 0.8333, 0.2214], ["Si", 0.0, 0.0, 0.2214], ["Si", 0.1667, 0.3333, 0.2214], ["Si", 0.3333, 0.6667, 0.2214], ["Si", 0.3333, 0.1667, 0.2214], ["Si", 0.5, 0.5, 0.2214], ["Si", 0.6667, 0.8333, 0.2214], ["Si", 0.5, 1.0, 0.2214], ["Si", 0.6667, 0.3333, 0.2214], ["Si", 0.8333, 0.6667, 0.2214], ["Si", 0.8333, 0.1667, 0.2214], ["C", 0.1667, 0.6667, 0.2353], ["C", 0.3333, 0.0, 0.2353], ["C", 0.1667, 0.1667, 0.2353], ["C", 0.3333, 0.5, 0.2353], ["C", 0.5, 0.8333, 0.2353], ["C", 0.5, 0.3333, 0.2353], ["C", 0.6667, 0.6667, 0.2353], ["C", 0.8333, 0.0, 0.2353], ["C", 0.6667, 0.1667, 0.2353], ["C", 0.8333, 0.5, 0.2353], ["C", 0.0, 0.8333, 0.2353], ["C", 0.0, 0.3333, 0.2353], ["H", 0.1667, 0.6667, 0.2588], ["H", 0.3333, 0.0, 0.2588], ["H", 0.1667, 0.1667, 0.2588], ["H", 0.3333, 0.5, 0.2588], ["H", 0.5, 0.8333, 0.2588], ["H", 0.5, 0.3333, 0.2588], ["H", 0.6667, 0.6667, 0.2588], ["H", 0.8333, 0.0, 0.2588], ["H", 0.6667, 0.1667, 0.2588], ["H", 0.8333, 0.5, 0.2588], ["H", 0.0, 0.8333, 0.2588], ["H", 0.0, 0.3333, 0.2588], ["Y", 0.7869, 0.9743, 0.7949], ["Y", 0.648, 0.5284, 0.67], ["O", 0.0781, 0.7611, 0.8462], ["Y", 0.7618, 0.0868, 0.8648], ["O", 0.6088, 0.0408, 0.9019], ["Y", 0.0261, 0.0286, 0.733], ["O", 0.6461, 0.3313, 0.9657], ["O", 0.165, 0.8368, 0.9646], ["O", 0.3401, 0.8848, 0.7912], ["Y", 0.2386, 0.2075, 0.6785], ["O", 0.9222, 0.376, 0.7516], ["O", 0.0162, 0.4381, 0.8551], ["Y", 0.0458, 0.6573, 0.9326], ["O", 0.2692, 0.8444, 0.9107], ["O", 0.4972, 0.9779, 0.64], ["O", 0.8308, 0.6737, 0.6394], ["O", 0.2449, 0.2696, 0.7251], ["O", 0.3324, 0.3549, 0.778], ["O", 0.1733, 0.4695, 0.8016], ["O", 0.362, 0.8181, 0.7076], ["O", 0.5004, 0.2897, 0.9178], ["Y", 0.0145, 0.7921, 0.6717], ["O", 0.6684, 0.345, 0.6397], ["O", 0.3314, 0.6657, 0.9622], ["Y", 0.6943, 0.7486, 0.7323], ["O", 0.8284, 0.1624, 0.9642], ["O", 0.9803, 0.4876, 0.9636], ["O", 0.0028, 0.4985, 0.6384], ["O", 0.1499, 0.5147, 0.9048], ["O", 0.3583, 0.6973, 0.849], ["Y", 0.7198, 0.625, 0.7965], ["Y", 0.7299, 0.2205, 0.9329], ["Y", 0.2998, 0.8592, 0.864], ["O", 0.906, 0.2463, 0.8995], ["Y", 0.3869, 0.2412, 0.8749], ["O", 0.3499, 0.1789, 0.965], ["Y", 0.5826, 0.7132, 0.8651], ["O", 0.3458, 0.1657, 0.6399], ["O", 0.1498, 0.5247, 0.7072], ["Si", 0.4192, 0.3953, 0.8087], ["O", 0.0067, 0.1701, 0.7689], ["Si", 0.2463, 0.6723, 0.7256], ["O", 0.6306, 0.9047, 0.8326], ["Si", 0.4986, 0.3202, 0.952], ["O", 0.3136, 0.6356, 0.6367], ["O", 0.3014, 0.2883, 0.8329], ["Y", 0.9732, 0.8871, 0.8658], ["O", 0.8803, 0.8629, 0.6983], ["Y", 0.1605, 0.3899, 0.7499], ["O", 0.5549, 0.3687, 0.8043], ["Y", 0.0841, 0.8047, 0.7959], ["O", 0.5621, 0.6581, 0.6937], ["Y", 0.4053, 0.7142, 0.7977], ["O", 0.5343, 0.7051, 0.9122], ["O", 0.8566, 0.1857, 0.639], ["O", 0.5193, 0.1552, 0.75], ["O", 0.6534, 0.8403, 0.9641], ["Y", 0.8446, 0.0149, 0.6687], ["Y", 0.3251, 0.4978, 0.9298], ["Y", 0.8583, 0.5263, 0.8503], ["Y", 0.7383, 0.1612, 0.7395], ["O", 0.4771, 0.5574, 0.8207], ["O", 0.8754, 0.5613, 0.694], ["Si", 0.991, 0.414, 0.891], ["Y", 0.3097, 0.9621, 0.7411], ["O", 0.4867, 0.4935, 0.6382], ["O", 0.8854, 0.4802, 0.8992], ["O", 0.6642, 0.5259, 0.7481], ["O", 0.7511, 0.6535, 0.8481], ["O", 0.901, 0.7744, 0.7604], ["Y", 0.79, 0.813, 0.9333], ["O", 0.8995, 0.5641, 0.8001], ["O", 0.7768, 0.9805, 0.739], ["O", 0.3668, 0.4381, 0.8839], ["O", 0.738, 0.2835, 0.8375], ["O", 0.1804, 0.0697, 0.8862], ["O", 0.5157, 0.028, 0.964], ["O", 0.1676, 0.8309, 0.6388], ["Y", 0.8943, 0.5668, 0.7415], ["O", 0.1389, 0.7217, 0.7428], ["Y", 0.9444, 0.3754, 0.6765], ["O", 0.1814, 0.022, 0.7691], ["Y", 0.5411, 0.1427, 0.8078], ["O", 0.725, 0.1851, 0.6919], ["O", 0.9948, 0.9852, 0.9616], ["Y", 0.9261, 0.3376, 0.8046], ["O", 0.8326, 0.6673, 0.9622], ["O", 0.9787, 0.8085, 0.9111], ["O", 0.9455, 0.1591, 0.8288], ["O", 0.4865, 0.3125, 0.6925], ["Y", 0.473, 0.8599, 0.9328], ["Y", 0.2341, 0.4654, 0.8502], ["O", 0.0232, 0.1991, 0.6903], ["Y", 0.4635, 0.3265, 0.7408], ["O", 0.1865, 0.3397, 0.962], ["Y", 0.1736, 0.9971, 0.9325], ["O", 0.01, 0.0025, 0.6411], ["O", 0.9672, 0.9151, 0.815], ["O", 0.4947, 0.4668, 0.9625], ["O", 0.4122, 0.0805, 0.8474], ["O", 0.6242, 0.7547, 0.7794], ["O", 0.6647, 0.8419, 0.6397], ["Y", 0.5363, 0.1634, 0.6669], ["O", 0.7225, 0.1346, 0.7876], ["Y", 0.4625, 0.7595, 0.6672], ["Y", 0.1226, 0.1421, 0.8037], ["O", 0.7924, 0.9028, 0.8837], ["O", 0.3298, 0.6328, 0.7508], ["O", 0.1901, 0.0014, 0.7024]]}, "definitions": "The barrier for holes is the channel's valence edge less the insulator's, and that for electrons is the insulator's conduction edge less the channel's. By our own rule, the glass's valence edge passes over one filled level for every 20 anions, which in oxides usually puts it 0.2 to 0.7 eV under the highest, and with nitrogen can put it further. Its conduction edge passes over up to as many empty levels that are spread over fewer than ten atoms.", "run_times": ["r²SCAN and HSE06 on the channel's crystal (8 atoms): 8 s on 16 vCPUs (Intel Xeon).", "melt, quench and vibrations of the glass with PET-MAD, 6 runs (102 atoms): 940 to 2,115 s each on 4 vCPUs (AMD EPYC, Intel Xeon).", "r²SCAN relaxation of the glass in the DFT code, 6 runs (102 atoms): 167 to 469 s each on 16 vCPUs (AMD EPYC, Intel Xeon).", "levels of the glass in the DFT code, once with HSE06 and twice with dielectric-dependent PBE0, 6 runs (102 atoms): 212 to 444 s each on 16 vCPUs (AMD EPYC, Intel Xeon).", "melt and quench of the insulator on the channel with PET-MAD, 10 runs (277 atoms): 770 to 5,447 s each on 16 vCPUs (AMD EPYC, Intel Xeon).", "r²SCAN relaxation of the stack in the DFT code, 10 runs (373 atoms): 178 to 652 s each on 16 vCPUs (AMD EPYC, Intel Xeon)."]}